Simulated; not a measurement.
{"formula": "NaY(BH4)4", "space_group": "C222_1", "property": "Raman spectrum", "method": {"name": "harmonic modes at Γ, from force constants, Born charges and Raman tensors by perturbation theory in r²SCAN, with Placzek's formula for a powder's areas at 532 nm and 300 K, off resonance", "program": "The DFT code, with our own scripts for the modes, their symmetries and their areas", "known_error": "In our tests on 40 insulators, half of 110 measured Raman lines were met within 1.4%, and nine in ten within 7%; the line of largest area was the one that is measured strongest in 8 of 10 crystals (whose spectra we took from memory), and no efficiency was set against a measured one."}, "notes": ["Strongest means of largest area. Widths aren't calculated, and a narrow line may stand taller.", "Only a few kinds of bond are examined in naming a mode's motion, so it may also stretch others.", "Polar modes are given at their transverse frequencies, with only the Raman area that is scattered within about 15 cm⁻¹ of those. Their longitudinal and oblique waves scatter at other frequencies, and are left out of the lines, the total and the shares.", "Stability away from Γ wasn't calculated.", "The remaining notes are on the crystal's structure and ground state.", "The gap in r²SCAN is typically 20 to 30% too narrow, by our tests."], "caution": "Some of these results are doubtful; see the notes after them.", "structure": {"cell": {"a": 8.561, "b": 12.145, "c": 9.133}, "sites": [["Na", "4a", 0.0645, 0, 0], ["Y", "4b", 0, 0.6547, 0.25], ["B", "8c", 0.0019, 0.2276, 0.9698], ["B", "8c", 0.2382, 0.4614, 0.7508], ["H", "8c", -0.0003, 0.1729, 0.4211], ["H", "8c", 0.0314, 0.3241, 0.9998], ["H", "8c", 0.102, 0.1976, 0.8807], ["H", "8c", 0.125, 0.2255, 0.5942], ["H", "8c", 0.1411, 0.4948, 0.8395], ["H", "8c", 0.1438, 0.0149, 0.7433], ["H", "8c", 0.1755, 0.466, 0.6291], ["H", "8c", 0.236, 0.1362, 0.2764]], "relaxed_in": "r²SCAN", "starting_structure": "a calculated one from the Materials Project"}, "values": {"lines_allowed_by_symmetry": 129, "strongest_line_cm-1": 2317, "strongest_line_percent_of_area": 10, "strongest_line_efficiency_1e-9_per_cm_per_sr": 63, "total_efficiency_1e-9_per_cm_per_sr": 640, "lines": [{"frequency_cm-1": 33, "symmetry": "B1", "area_percent_of_strongest": null, "kinetic_energy_and_motion": "B 39%, Y 31%, H 18%"}, {"frequency_cm-1": 34, "symmetry": "B2", "area_percent_of_strongest": null, "kinetic_energy_and_motion": "B 54%, H 27%, Na 19%; shifts BH₄ groups"}, {"frequency_cm-1": 48, "symmetry": "A", "area_percent_of_strongest": null, "kinetic_energy_and_motion": "Y 44%, Na 36%"}, {"frequency_cm-1": 54, "symmetry": "B3", "area_percent_of_strongest": 5, "kinetic_energy_and_motion": "Y 48%, B 22%, Na 21%"}, {"frequency_cm-1": 59, "symmetry": "B1", "area_percent_of_strongest": 2, "kinetic_energy_and_motion": "B 46%, Y 25%, H 18%; shifts BH₄ groups"}, {"frequency_cm-1": 68, "symmetry": "B1", "area_percent_of_strongest": 1, "kinetic_energy_and_motion": "Na 48%, B 31%"}, {"frequency_cm-1": 76, "symmetry": "A", "area_percent_of_strongest": 20, "kinetic_energy_and_motion": "Na 59%, Y 25%"}, {"frequency_cm-1": 87, "symmetry": "B3", "area_percent_of_strongest": "<1", "kinetic_energy_and_motion": "Na 45%, Y 27%, B 20%"}, {"frequency_cm-1": 93, "symmetry": "B1", "area_percent_of_strongest": 1, "kinetic_energy_and_motion": "Na 58%, Y 25%"}, {"frequency_cm-1": 103, "symmetry": "B3", "area_percent_of_strongest": 5, "kinetic_energy_and_motion": "B 55%, H 29%; shifts BH₄ groups"}, {"frequency_cm-1": 111, "symmetry": "B2", "area_percent_of_strongest": 52, "kinetic_energy_and_motion": "Na 52%, H 27%, B 20%"}, {"frequency_cm-1": 119, "symmetry": "B2", "area_percent_of_strongest": 3, "kinetic_energy_and_motion": "Na 59%"}, {"frequency_cm-1": 121, "symmetry": "A", "area_percent_of_strongest": 2, "kinetic_energy_and_motion": "B 60%, H 39%; shifts BH₄ groups"}, {"frequency_cm-1": 147, "symmetry": "B3", "area_percent_of_strongest": "<1", "kinetic_energy_and_motion": "B 58%, H 27%; shifts BH₄ groups"}, {"frequency_cm-1": 152, "symmetry": "B1", "area_percent_of_strongest": 4, "kinetic_energy_and_motion": "H 63%, B 23%; turns BH₄ groups"}, {"frequency_cm-1": 152, "symmetry": "A", "area_percent_of_strongest": "<1", "kinetic_energy_and_motion": "H 76%, B 23%; turns BH₄ groups"}, {"frequency_cm-1": 155, "symmetry": "B2", "area_percent_of_strongest": 2, "kinetic_energy_and_motion": "H 66%, B 18%; turns BH₄ groups"}, {"frequency_cm-1": 165, "symmetry": "B1", "area_percent_of_strongest": 9, "kinetic_energy_and_motion": "B 57%, H 22%, Na 17%; shifts BH₄ groups"}, {"frequency_cm-1": 168, "symmetry": "A", "area_percent_of_strongest": 16, "kinetic_energy_and_motion": "B 63%, H 34%; shifts BH₄ groups"}, {"frequency_cm-1": 171, "symmetry": "B3", "area_percent_of_strongest": 4, "kinetic_energy_and_motion": "H 50%, B 43%; shifts BH₄ groups"}, {"frequency_cm-1": 171, "symmetry": "B2", "area_percent_of_strongest": 19, "kinetic_energy_and_motion": "H 57%, B 37%"}, {"frequency_cm-1": 179, "symmetry": "A", "area_percent_of_strongest": 21, "kinetic_energy_and_motion": "B 53%, H 40%; shifts BH₄ groups"}, {"frequency_cm-1": 183, "symmetry": "B3", "area_percent_of_strongest": "<1", "kinetic_energy_and_motion": "H 90%; turns BH₄ groups"}, {"frequency_cm-1": 184, "symmetry": "B2", "area_percent_of_strongest": 2, "kinetic_energy_and_motion": "B 48%, H 30%; shifts BH₄ groups"}, {"frequency_cm-1": 186, "symmetry": "A", "area_percent_of_strongest": 7, "kinetic_energy_and_motion": "H 86%; turns BH₄ groups"}, {"frequency_cm-1": 187, "symmetry": "B1", "area_percent_of_strongest": "<1", "kinetic_energy_and_motion": "H 71%, B 23%; turns BH₄ groups"}, {"frequency_cm-1": 195, "symmetry": "B3", "area_percent_of_strongest": 1, "kinetic_energy_and_motion": "H 64%, B 31%"}, {"frequency_cm-1": 198, "symmetry": "B3", "area_percent_of_strongest": 3, "kinetic_energy_and_motion": "B 56%, H 34%; shifts BH₄ groups"}, {"frequency_cm-1": 204, "symmetry": "B1", "area_percent_of_strongest": 3, "kinetic_energy_and_motion": "H 76%, B 17%; turns BH₄ groups"}, {"frequency_cm-1": 208, "symmetry": "B2", "area_percent_of_strongest": 42, "kinetic_energy_and_motion": "H 67%, B 30%; turns BH₄ groups"}, {"frequency_cm-1": 210, "symmetry": "A", "area_percent_of_strongest": 37, "kinetic_energy_and_motion": "B 72%, H 26%; shifts BH₄ groups"}, {"frequency_cm-1": 223, "symmetry": "B1", "area_percent_of_strongest": 2, "kinetic_energy_and_motion": "B 48%, Na 26%, H 22%; shifts BH₄ groups"}, {"frequency_cm-1": 229, "symmetry": "B2", "area_percent_of_strongest": 3, "kinetic_energy_and_motion": "B 58%, Na 24%, H 18%; shifts BH₄ groups"}, {"frequency_cm-1": 387, "symmetry": "B1", "area_percent_of_strongest": "<1", "kinetic_energy_and_motion": "B 49%, H 34%, Y 17%; shifts BH₄ groups"}, {"frequency_cm-1": 400, "symmetry": "B3", "area_percent_of_strongest": "<1", "kinetic_energy_and_motion": "B 49%, H 35%, Y 16%; shifts BH₄ groups"}, {"frequency_cm-1": 401, "symmetry": "A", "area_percent_of_strongest": 2, "kinetic_energy_and_motion": "B 54%, H 28%, Y 18%; shifts BH₄ groups"}, {"frequency_cm-1": 407, "symmetry": "B2", "area_percent_of_strongest": "<1", "kinetic_energy_and_motion": "B 51%, H 35%; shifts BH₄ groups"}, {"frequency_cm-1": 420, "symmetry": "B1", "area_percent_of_strongest": "<1", "kinetic_energy_and_motion": "B 56%, H 26%, Y 18%; shifts BH₄ groups"}, {"frequency_cm-1": 433, "symmetry": "B3", "area_percent_of_strongest": "<1", "kinetic_energy_and_motion": "B 56%, H 26%, Y 18%; shifts BH₄ groups"}, {"frequency_cm-1": 444, "symmetry": "A", "area_percent_of_strongest": 50, "kinetic_energy_and_motion": "H 50%, B 48%; shifts BH₄ groups"}, {"frequency_cm-1": 445, "symmetry": "B2", "area_percent_of_strongest": "<1", "kinetic_energy_and_motion": "B 64%, H 33%; shifts BH₄ groups"}, {"frequency_cm-1": 469, "symmetry": "A", "area_percent_of_strongest": 30, "kinetic_energy_and_motion": "H 70%, B 30%; turns BH₄ groups"}, {"frequency_cm-1": 470, "symmetry": "B3", "area_percent_of_strongest": "<1", "kinetic_energy_and_motion": "H 84%; turns BH₄ groups"}, {"frequency_cm-1": 476, "symmetry": "B2", "area_percent_of_strongest": 1, "kinetic_energy_and_motion": "H 82%, B 18%; turns BH₄ groups"}, {"frequency_cm-1": 486, "symmetry": "B1", "area_percent_of_strongest": "<1", "kinetic_energy_and_motion": "H 89%; turns BH₄ groups"}, {"frequency_cm-1": 493, "symmetry": "B1", "area_percent_of_strongest": "<1", "kinetic_energy_and_motion": "H 87%; turns BH₄ groups"}, {"frequency_cm-1": 503, "symmetry": "B3", "area_percent_of_strongest": 2, "kinetic_energy_and_motion": "H 93%; turns BH₄ groups"}, {"frequency_cm-1": 504, "symmetry": "B1", "area_percent_of_strongest": "<1", "kinetic_energy_and_motion": "H 92%; turns BH₄ groups"}, {"frequency_cm-1": 511, "symmetry": "B3", "area_percent_of_strongest": "<1", "kinetic_energy_and_motion": "H 90%; turns BH₄ groups"}, {"frequency_cm-1": 513, "symmetry": "B2", "area_percent_of_strongest": "<1", "kinetic_energy_and_motion": "H 92%; turns BH₄ groups"}, {"frequency_cm-1": 524, "symmetry": "A", "area_percent_of_strongest": 1, "kinetic_energy_and_motion": "H 94%; turns BH₄ groups"}, {"frequency_cm-1": 537, "symmetry": "B2", "area_percent_of_strongest": "<1", "kinetic_energy_and_motion": "H 90%; turns BH₄ groups"}, {"frequency_cm-1": 537, "symmetry": "A", "area_percent_of_strongest": 4, "kinetic_energy_and_motion": "H 91%; turns BH₄ groups"}, {"frequency_cm-1": 550, "symmetry": "B3", "area_percent_of_strongest": 2, "kinetic_energy_and_motion": "H 97%; turns BH₄ groups"}, {"frequency_cm-1": 553, "symmetry": "B1", "area_percent_of_strongest": "<1", "kinetic_energy_and_motion": "H 96%; turns BH₄ groups"}, {"frequency_cm-1": 574, "symmetry": "A", "area_percent_of_strongest": "<1", "kinetic_energy_and_motion": "H 97%; turns BH₄ groups"}, {"frequency_cm-1": 578, "symmetry": "B2", "area_percent_of_strongest": "<1", "kinetic_energy_and_motion": "H 96%; turns BH₄ groups"}, {"frequency_cm-1": 1091, "symmetry": "B2", "area_percent_of_strongest": 2, "kinetic_energy_and_motion": "H 86%; bends BH₄ groups"}, {"frequency_cm-1": 1091, "symmetry": "B1", "area_percent_of_strongest": "<1", "kinetic_energy_and_motion": "H 86%; bends BH₄ groups"}, {"frequency_cm-1": 1091, "symmetry": "A", "area_percent_of_strongest": "<1", "kinetic_energy_and_motion": "H 86%; bends BH₄ groups"}, {"frequency_cm-1": 1092, "symmetry": "B3", "area_percent_of_strongest": "<1", "kinetic_energy_and_motion": "H 86%; bends BH₄ groups"}, {"frequency_cm-1": 1096, "symmetry": "B2", "area_percent_of_strongest": "<1", "kinetic_energy_and_motion": "H 86%; bends BH₄ groups"}, {"frequency_cm-1": 1096, "symmetry": "B3", "area_percent_of_strongest": "<1", "kinetic_energy_and_motion": "H 86%; bends BH₄ groups"}, {"frequency_cm-1": 1097, "symmetry": "B1", "area_percent_of_strongest": "<1", "kinetic_energy_and_motion": "H 86%; bends BH₄ groups"}, {"frequency_cm-1": 1097, "symmetry": "A", "area_percent_of_strongest": 1, "kinetic_energy_and_motion": "H 86%; bends BH₄ groups"}, {"frequency_cm-1": 1109, "symmetry": "B2", "area_percent_of_strongest": "<1", "kinetic_energy_and_motion": "H 85%, B 15%; bends BH₄ groups"}, {"frequency_cm-1": 1113, "symmetry": "A", "area_percent_of_strongest": "<1", "kinetic_energy_and_motion": "H 85%; bends BH₄ groups"}, {"frequency_cm-1": 1114, "symmetry": "B1", "area_percent_of_strongest": "<1", "kinetic_energy_and_motion": "H 85%; bends BH₄ groups"}, {"frequency_cm-1": 1119, "symmetry": "B3", "area_percent_of_strongest": "<1", "kinetic_energy_and_motion": "H 85%; bends BH₄ groups"}, {"frequency_cm-1": 1120, "symmetry": "A", "area_percent_of_strongest": 1, "kinetic_energy_and_motion": "H 86%; bends BH₄ groups"}, {"frequency_cm-1": 1121, "symmetry": "B2", "area_percent_of_strongest": "<1", "kinetic_energy_and_motion": "H 86%; bends BH₄ groups"}, {"frequency_cm-1": 1121, "symmetry": "B1", "area_percent_of_strongest": "<1", "kinetic_energy_and_motion": "H 86%; bends BH₄ groups"}, {"frequency_cm-1": 1123, "symmetry": "B3", "area_percent_of_strongest": "<1", "kinetic_energy_and_motion": "H 86%; bends BH₄ groups"}, {"frequency_cm-1": 1199, "symmetry": "B1", "area_percent_of_strongest": "<1", "kinetic_energy_and_motion": "H 85%, B 15%; bends BH₄ groups"}, {"frequency_cm-1": 1202, "symmetry": "B3", "area_percent_of_strongest": 1, "kinetic_energy_and_motion": "H 85%, B 15%; bends BH₄ groups"}, {"frequency_cm-1": 1204, "symmetry": "A", "area_percent_of_strongest": 2, "kinetic_energy_and_motion": "H 84%, B 16%; bends BH₄ groups"}, {"frequency_cm-1": 1204, "symmetry": "B1", "area_percent_of_strongest": "<1", "kinetic_energy_and_motion": "H 84%, B 16%; bends BH₄ groups"}, {"frequency_cm-1": 1206, "symmetry": "B3", "area_percent_of_strongest": "<1", "kinetic_energy_and_motion": "H 85%, B 15%; bends BH₄ groups"}, {"frequency_cm-1": 1209, "symmetry": "B2", "area_percent_of_strongest": "<1", "kinetic_energy_and_motion": "H 85%; bends BH₄ groups"}, {"frequency_cm-1": 1231, "symmetry": "B2", "area_percent_of_strongest": "<1", "kinetic_energy_and_motion": "H 88%; bends BH₄ groups"}, {"frequency_cm-1": 1234, "symmetry": "A", "area_percent_of_strongest": 13, "kinetic_energy_and_motion": "H 88%; bends BH₄ groups"}, {"frequency_cm-1": 1260, "symmetry": "B1", "area_percent_of_strongest": 2, "kinetic_energy_and_motion": "H 100%; bends BH₄ groups"}, {"frequency_cm-1": 1261, "symmetry": "B3", "area_percent_of_strongest": "<1", "kinetic_energy_and_motion": "H 100%; bends BH₄ groups"}, {"frequency_cm-1": 1267, "symmetry": "A", "area_percent_of_strongest": "<1", "kinetic_energy_and_motion": "H 99%; bends BH₄ groups"}, {"frequency_cm-1": 1270, "symmetry": "B2", "area_percent_of_strongest": 2, "kinetic_energy_and_motion": "H 99%; bends BH₄ groups"}, {"frequency_cm-1": 1270, "symmetry": "B1", "area_percent_of_strongest": "<1", "kinetic_energy_and_motion": "H 99%; bends BH₄ groups"}, {"frequency_cm-1": 1273, "symmetry": "B3", "area_percent_of_strongest": 4, "kinetic_energy_and_motion": "H 100%; bends BH₄ groups"}, {"frequency_cm-1": 1278, "symmetry": "B2", "area_percent_of_strongest": 1, "kinetic_energy_and_motion": "H 99%; bends BH₄ groups"}, {"frequency_cm-1": 1280, "symmetry": "A", "area_percent_of_strongest": 5, "kinetic_energy_and_motion": "H 99%; bends BH₄ groups"}, {"frequency_cm-1": 1290, "symmetry": "B1", "area_percent_of_strongest": "<1", "kinetic_energy_and_motion": "H 100%; bends BH₄ groups"}, {"frequency_cm-1": 1291, "symmetry": "B3", "area_percent_of_strongest": 7, "kinetic_energy_and_motion": "H 100%; bends BH₄ groups"}, {"frequency_cm-1": 1298, "symmetry": "B2", "area_percent_of_strongest": "<1", "kinetic_energy_and_motion": "H 100%; bends BH₄ groups"}, {"frequency_cm-1": 1302, "symmetry": "A", "area_percent_of_strongest": 5, "kinetic_energy_and_motion": "H 100%; bends BH₄ groups"}, {"frequency_cm-1": 1303, "symmetry": "A", "area_percent_of_strongest": 4, "kinetic_energy_and_motion": "H 100%; bends BH₄ groups"}, {"frequency_cm-1": 1303, "symmetry": "B1", "area_percent_of_strongest": 10, "kinetic_energy_and_motion": "H 100%; bends BH₄ groups"}, {"frequency_cm-1": 1303, "symmetry": "B3", "area_percent_of_strongest": "<1", "kinetic_energy_and_motion": "H 100%; bends BH₄ groups"}, {"frequency_cm-1": 1305, "symmetry": "B2", "area_percent_of_strongest": 2, "kinetic_energy_and_motion": "H 100%; bends BH₄ groups"}, {"frequency_cm-1": 2297, "symmetry": "B2", "area_percent_of_strongest": "<1", "kinetic_energy_and_motion": "H 95%; stretches B–H"}, {"frequency_cm-1": 2297, "symmetry": "B1", "area_percent_of_strongest": 2, "kinetic_energy_and_motion": "H 95%; stretches B–H"}, {"frequency_cm-1": 2298, "symmetry": "B3", "area_percent_of_strongest": "<1", "kinetic_energy_and_motion": "H 97%; stretches B–H"}, {"frequency_cm-1": 2299, "symmetry": "B1", "area_percent_of_strongest": 1, "kinetic_energy_and_motion": "H 97%; stretches B–H"}, {"frequency_cm-1": 2301, "symmetry": "A", "area_percent_of_strongest": 79, "kinetic_energy_and_motion": "H 97%; stretches B–H"}, {"frequency_cm-1": 2306, "symmetry": "B2", "area_percent_of_strongest": 2, "kinetic_energy_and_motion": "H 97%; stretches B–H"}, {"frequency_cm-1": 2308, "symmetry": "A", "area_percent_of_strongest": 79, "kinetic_energy_and_motion": "H 95%; stretches B–H"}, {"frequency_cm-1": 2310, "symmetry": "B3", "area_percent_of_strongest": "<1", "kinetic_energy_and_motion": "H 97%; stretches B–H"}, {"frequency_cm-1": 2317, "symmetry": "A", "area_percent_of_strongest": 100, "kinetic_energy_and_motion": "H 93%; stretches B–H"}, {"frequency_cm-1": 2321, "symmetry": "B3", "area_percent_of_strongest": 2, "kinetic_energy_and_motion": "H 92%; stretches B–H antisymmetrically"}, {"frequency_cm-1": 2321, "symmetry": "B2", "area_percent_of_strongest": 1, "kinetic_energy_and_motion": "H 93%; stretches B–H antisymmetrically"}, {"frequency_cm-1": 2326, "symmetry": "B1", "area_percent_of_strongest": 6, "kinetic_energy_and_motion": "H 92%; stretches B–H antisymmetrically"}, {"frequency_cm-1": 2338, "symmetry": "B1", "area_percent_of_strongest": 2, "kinetic_energy_and_motion": "H 94%; stretches B–H"}, {"frequency_cm-1": 2338, "symmetry": "B3", "area_percent_of_strongest": 1, "kinetic_energy_and_motion": "H 93%; stretches B–H"}, {"frequency_cm-1": 2340, "symmetry": "B2", "area_percent_of_strongest": 4, "kinetic_energy_and_motion": "H 95%; stretches B–H"}, {"frequency_cm-1": 2344, "symmetry": "A", "area_percent_of_strongest": 37, "kinetic_energy_and_motion": "H 93%; stretches B–H"}, {"frequency_cm-1": 2348, "symmetry": "B1", "area_percent_of_strongest": "<1", "kinetic_energy_and_motion": "H 92%; stretches B–H antisymmetrically"}, {"frequency_cm-1": 2353, "symmetry": "A", "area_percent_of_strongest": 58, "kinetic_energy_and_motion": "H 92%; stretches B–H antisymmetrically"}, {"frequency_cm-1": 2354, "symmetry": "B3", "area_percent_of_strongest": 5, "kinetic_energy_and_motion": "H 92%; stretches B–H antisymmetrically"}, {"frequency_cm-1": 2355, "symmetry": "B2", "area_percent_of_strongest": 2, "kinetic_energy_and_motion": "H 91%; stretches B–H antisymmetrically"}, {"frequency_cm-1": 2359, "symmetry": "B1", "area_percent_of_strongest": "<1", "kinetic_energy_and_motion": "H 91%; stretches B–H antisymmetrically"}, {"frequency_cm-1": 2362, "symmetry": "B3", "area_percent_of_strongest": 18, "kinetic_energy_and_motion": "H 91%; stretches B–H antisymmetrically"}, {"frequency_cm-1": 2368, "symmetry": "B2", "area_percent_of_strongest": 3, "kinetic_energy_and_motion": "H 91%; stretches B–H antisymmetrically"}, {"frequency_cm-1": 2372, "symmetry": "A", "area_percent_of_strongest": 5, "kinetic_energy_and_motion": "H 91%; stretches B–H antisymmetrically"}, {"frequency_cm-1": 2533, "symmetry": "B1", "area_percent_of_strongest": 29, "kinetic_energy_and_motion": "H 91%; stretches B–H antisymmetrically"}, {"frequency_cm-1": 2534, "symmetry": "B3", "area_percent_of_strongest": "<1", "kinetic_energy_and_motion": "H 91%; stretches B–H antisymmetrically"}, {"frequency_cm-1": 2551, "symmetry": "B2", "area_percent_of_strongest": "<1", "kinetic_energy_and_motion": "H 91%; stretches B–H antisymmetrically"}, {"frequency_cm-1": 2553, "symmetry": "A", "area_percent_of_strongest": 68, "kinetic_energy_and_motion": "H 91%; stretches B–H antisymmetrically"}, {"frequency_cm-1": 2579, "symmetry": "B1", "area_percent_of_strongest": 1, "kinetic_energy_and_motion": "H 91%; stretches B–H antisymmetrically"}, {"frequency_cm-1": 2580, "symmetry": "B3", "area_percent_of_strongest": 23, "kinetic_energy_and_motion": "H 91%; stretches B–H antisymmetrically"}, {"frequency_cm-1": 2580, "symmetry": "A", "area_percent_of_strongest": 53, "kinetic_energy_and_motion": "H 91%; stretches B–H antisymmetrically"}, {"frequency_cm-1": 2582, "symmetry": "B2", "area_percent_of_strongest": "<1", "kinetic_energy_and_motion": "H 91%; stretches B–H antisymmetrically"}], "optical_modes_by_where_symmetry_allows_them": {"Raman": "32A", "Raman and infrared": "33B1 + 32B2 + 32B3"}, "mean_electronic_permittivity": 2.33}, "ground_state": {"method": "r²SCAN", "program": "dft", "energy_above_hull_meV_per_atom": 14, "magnetic_order": "none"}, "notes_on_the_results": {"notes": ["Its lines under 50 cm⁻¹ aren't counted among the strongest, in the shares or in the efficiencies. They lie close to the laser's own line, and their areas go nearly as the inverse square of an unsure frequency. As calculated, and in percent of the strongest line above 50 cm⁻¹, those areas are 13 at 33, 34 at 34 and 34 at 48 cm⁻¹.", "The line at 2301 cm⁻¹ is 79% as strong as the strongest, so the calculation's error could make them change places.", "In the vibration at 2317 cm⁻¹, with the largest move of an atom taken as 0.1 Å, the first-order changes of length include −0.04 to +0.11 Å for B–H (1.20 to 1.24 Å long, and changing most at 1.23) and −0.01 to +0.02 Å for Y–H (2.28 to 2.37 Å long, and changing most at 2.30).", "For the three strongest lines above 50 cm⁻¹, the sites with at least 15% of the kinetic energy are: H4 (67%) in the A line at 2317 cm⁻¹; H3 (77%) in the A line at 2301 cm⁻¹; H7 (71%) in the A line at 2308 cm⁻¹. An element's sites are numbered in the structure's order.", "The polar mode at 33 cm⁻¹ is so soft that a small error in the forces would move it far."]}, "run_times": {"this_property": ["r²SCAN DFPT Γ-point phonons, permittivity and Born charges with their ground state (44 atoms, 3×3×3 k-mesh, further k-points of its own for the field's response): 72 s on 16 vCPUs (AMD EPYC).", "r²SCAN DFPT Raman tensors and χ⁽²⁾ with their ground state (44 atoms, 18 k-points, further k-points of its own for the field's response): 63 s on 16 vCPUs (AMD EPYC).", "Together these used 36 vCPU-minutes."]}}